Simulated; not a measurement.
{"series": "Al(CH3CH(CH2)CH3)3* + Ni(tmeda)Cl2* → Al(CH3CH(CH2)CH3)3Cl* + Ni(tmeda)Cl* (CH3CH(CH2)CH3 is isobutyl, C4H9) (tmeda is tetramethylethylenediamine, C6H16N2), on the clean faces of conductors", "what_changes": "the face", "about": "These values are gathered from the members' own records, and the series may have further members that aren't given here. A pair of members is compared in the methods that have both. The methods disagree on it if two put it in opposite orders, each by more than any stated margin, and it's otherwise too close to tell if one is within that margin. Signs are counted likewise. A percentage is null where the mean size is within the margin. Agreement between methods doesn't show that they're right.", "quantities": [{"quantity": "the reaction's energy, in eV", "methods_and_checks": ["Plane-wave PAW DFT. rev-vdW-DF2 made the structures and vibrations, from starts that learned potentials proposed, and r²SCAN+rVV10, optB88-vdW and RPBE are single points on those structures. optB88-vdW is close kin to rev-vdW-DF2, so their agreement shows little, and RPBE has no dispersion, so it binds large fragments too weakly. A star marks what is adsorbed. Each fragment is alone in its cell on a clean face, where a film that grows is crowded and rough. Energies are electronic, with no zero-point energy unless they say so. Against 9 binding energies of H, O and small molecules on Ru, Rh and Ir, derived from measurements, the mean absolute error was 0.33 eV (29% of the mean size) in rev-vdW-DF2, 0.49 (43%) in r²SCAN+rVV10, 0.33 (29%) in optB88-vdW and 0.29 (25%) in RPBE. In rev-vdW-DF2, all of them were too strong. RPBE's error is mostly that of NH₃ and two alkanes, which it binds too weakly or not at all. In rev-vdW-DF2, 7 differences between them of over 0.2 eV (0.61 on average) were 25% off, and 100% had the right sign. So rev-vdW-DF2 missed our pass mark (0.2 eV and 25%, with differences under 50% off and 85% right in sign). Trends between faces are barely tested. No measured case had a halogen, a precursor or a large ligand, or was on Mo or a compound. In all 26 whole reactions that were checked against tabulated enthalpies (of metal halides, carbonyls and RuO₄), all four methods put the way from the gaseous precursor to the film too far uphill, by a mean 1.6 to 1.9 eV a molecule (47% to 57% of the mean size). Their spread doesn't show this error, and how it's shared among the steps is unknown."], "members": [{"member": "NiAl(100)", "rev-vdW-DF2": 0.0, "r²SCAN+rVV10": 0.02, "optB88-vdW": -0.03, "RPBE": -0.34}, {"member": "NiAl(110)", "note": "Ni(tmeda)Cl2* is taken as it lands from the gas, with no full bond from its Ni to the slab. A form with one may be much lower, and may be the one in which it lands on another face.", "rev-vdW-DF2": -0.91, "r²SCAN+rVV10": -0.49, "optB88-vdW": -0.98, "RPBE": -0.63}, {"member": "Ni₂Al₃(10-11)", "rev-vdW-DF2": -0.42, "r²SCAN+rVV10": -0.4, "optB88-vdW": -0.5, "RPBE": -0.9}], "agreement": {"margin": 0.05, "all methods but RPBE": {"on_each_member's_sign": {"agree": 2, "disagree": 0, "too_close_to_tell": 1}, "on_each_pair's_order": {"agree": 3, "disagree": 0}}, "all methods": {"on_each_member's_sign": {"agree": 2, "disagree": 0, "too_close_to_tell": 1}, "on_each_pair's_order": {"agree": 2, "disagree": 1}}, "r²SCAN+rVV10 against rev-vdW-DF2": {"on_each_member's_sign": {"agree": 2, "disagree": 0, "too_close_to_tell": 1}, "on_each_pair's_order": {"agree": 3, "disagree": 0}, "mean_difference": 0.153, "mean_absolute_difference_as_percent_of_the_mean_size": 34.6, "mean_absolute_difference_in_changes_between_members_as_percent_of_their_mean_size": 44.0}, "optB88-vdW against rev-vdW-DF2": {"on_each_member's_sign": {"agree": 2, "disagree": 0, "too_close_to_tell": 1}, "on_each_pair's_order": {"agree": 3, "disagree": 0}, "mean_difference": -0.06, "mean_absolute_difference_as_percent_of_the_mean_size": 13.5, "mean_absolute_difference_in_changes_between_members_as_percent_of_their_mean_size": 5.5}, "RPBE against rev-vdW-DF2": {"on_each_member's_sign": {"agree": 2, "disagree": 0, "too_close_to_tell": 1}, "on_each_pair's_order": {"agree": 2, "disagree": 1}, "mean_difference": -0.18, "mean_absolute_difference_as_percent_of_the_mean_size": 82.7, "mean_absolute_difference_in_changes_between_members_as_percent_of_their_mean_size": 83.5}}}, {"quantity": "the barrier, as the rise from the reactants to the highest of them, the top and the products, in eV", "methods_and_checks": ["Plane-wave PAW DFT. rev-vdW-DF2 made the structures and vibrations, from starts that learned potentials proposed, and r²SCAN+rVV10, optB88-vdW and RPBE are single points on those structures. optB88-vdW is close kin to rev-vdW-DF2, so their agreement shows little, and RPBE has no dispersion, so it binds large fragments too weakly. A star marks what is adsorbed. Each fragment is alone in its cell on a clean face, where a film that grows is crowded and rough. Energies are electronic, with no zero-point energy unless they say so. Against 15 barriers of small molecules on Ru, Rh, Ir and NiAl, derived from measurements (three are those of functionals that match molecular beams, one of them RPBE), the mean absolute error was 0.41 eV (46% of the mean size) in rev-vdW-DF2, 0.50 (55%) in r²SCAN+rVV10, 0.35 (39%) in optB88-vdW and 0.16 (18%) in RPBE. On average rev-vdW-DF2 put the 7 from the gas 0.56 eV (77%) too low, the 5 splittings on the surface 0.29 eV (31%) too low and the 3 recombinations 0.28 eV (22%) too high. In rev-vdW-DF2, 29 differences between them of over 0.2 eV (0.87 on average) were 58% off, and 86% had the right sign. So rev-vdW-DF2 missed our pass mark (0.2 eV and 25%, with differences under 50% off and 85% right in sign). RPBE met it. Trends between faces are barely tested. No measured case had a halogen, a precursor or a large ligand, or was on Mo or a silicide. In all 26 whole reactions that were checked against tabulated enthalpies (of metal halides, carbonyls and RuO₄), all four methods put the way from the gaseous precursor to the film too far uphill, by a mean 1.6 to 1.9 eV a molecule (47% to 57% of the mean size). Their spread doesn't show this error, and how it's shared among the steps is unknown."], "members": [{"member": "NiAl(100)", "note": "On the lowest proposed path DFT couldn't converge this step's saddle, so the barrier is only an estimate, which may be too high or too low.", "rev-vdW-DF2": 1.44, "r²SCAN+rVV10": 1.68, "optB88-vdW": 1.29, "RPBE": 1.16}, {"member": "NiAl(110)", "note": "On the lowest proposed path DFT couldn't converge this step's saddle, so the barrier is only an estimate, which may be too high or too low. Ni(tmeda)Cl2* is taken as it lands from the gas, with no full bond from its Ni to the slab. A form with one may be much lower, and may be the one in which it lands on another face. ", "r²SCAN+rVV10": 0.61, "optB88-vdW": 0.0, "RPBE": 1.06}, {"member": "Ni₂Al₃(10-11)", "note": "On the lowest proposed path DFT couldn't converge this step's saddle, so the barrier is only an estimate, which may be too high or too low. ", "r²SCAN+rVV10": 0.55, "optB88-vdW": 0.33, "RPBE": 0.45}]}]}